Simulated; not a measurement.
{"formula": "ScTi3Ir4", "space_group": "P4/mmm", "property": "plasma frequency and Fermi velocity", "method": {"name": "r²SCAN", "program": "The DFT code and BoltzTraP2 26.3.1", "known_error": "In our tests on 28 metals, its plasma frequencies missed the measured ones by 13% in the median and were mostly too high, most of all in the magnets Fe and FeSn, at 1.7 and 2.6 times the measured."}, "notes": ["BoltzTraP2 interpolated the bands from 390 irreducible k-points. The sums over the Fermi surface are at 300 K, without spin–orbit coupling. The plasma frequency is Drude's, unscreened. All electrons are taken to have one mean free path λ, which isn't calculated. Correlations that make electrons heavier are left out."], "structure": {"cell": {"a": 4.218, "c": 6.893}, "sites": [["Sc", "1a", 0, 0, 0], ["Ti", "1b", 0, 0, 0.5], ["Ti", "1c", 0.5, 0.5, 0], ["Ti", "1d", 0.5, 0.5, 0.5], ["Ir", "4i", 0, 0.5, 0.265]], "relaxed_in": "r²SCAN", "starting_structure": "a calculated one from the Alexandria database"}, "values": {"plasma_frequency_eV": 4.72, "rms_fermi_velocity_1e5_m_per_s": 3.76, "resistivity_times_mean_free_path_1e-16_ohm_m2": 10.1, "lowest_plasma_frequency_eV": 3.75, "highest_plasma_frequency_eV": 6.22, "resistivity_times_mean_free_path_along_best_axis_1e-16_ohm_m2": 5.72, "resistivity_times_mean_free_path_along_worst_axis_1e-16_ohm_m2": 16.3}, "ground_state": {"method": "r²SCAN", "program": "dft", "energy_above_hull_meV_per_atom": 47, "magnetic_order": "none"}, "notes_on_the_results": {"notes": ["The plasma frequency is 3.75 eV in the ab plane and 6.22 along c, with a root mean square of 4.72. On their own k-mesh, these sums have 0.92 states per eV and atom at the Fermi level.", "The resistivity times λ is 16.3 × 10⁻¹⁶ Ω m² in the ab plane and 5.72 along c, with a harmonic mean of 10.1."]}, "run_times": {"this_property": ["r²SCAN single point with band energies, 2 runs (8 atoms, 384 k-points): 14 s (bands at 72 k-points) and 18 s (bands at 168 k-points) on 4 vCPUs (AMD EPYC).", "r²SCAN single point with band energies, 3 runs (8 atoms, 384 k-points): from 7 s (bands at 390 k-points) to 10 s (bands at 320 k-points) on 16 vCPUs (AMD EPYC), summing to 26 s.", "BoltzTraP2, band interpolation and Boltzmann transport, 3 runs (8 atoms): from 9 s (9 bands, 72 irreducible k-points) to 10 s (10 bands, 390 irreducible k-points) on 4 vCPUs (AMD EPYC), summing to 28 s.", "Together these used 11 vCPU-minutes."]}}